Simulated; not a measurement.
{"formula": "Ni5S8", "space_group": "F-43m", "property": "orbital make-up of the electronic states", "method": {"name": "r²SCAN, with Löwdin's projections of the states", "program": "our DFT code", "known_error": "In our tests on 61 crystals, our DFT code and VASP agreed within 0.05 eV on a centre and 1 point on a share nine times in ten, but another choice of orbitals often changes a share by 10 to 60% of itself, and typically moves a centre by 0.1 eV, or by 0.3 for an early metal's d and 0.7 for a metal's p."}, "notes": ["Our DFT code projects the states on free atoms' orbitals, made orthogonal by Löwdin's method, and our own script averages over energy, so counts and shares are approximate.", "A shell's centre is the mean energy of the middle 80% of its filled states, over all its element's atoms, and its marks are the means around their 10% and 90% points. Its count includes its share of the bonds, so a formally empty shell has one too.", "Energies are from the Fermi level, and states are counted down to −12 eV, or −17 for S 3p. A shell may have gaps between its marks, so its centre is a mean and needn't be a level. Weight in a distant band can pull a mark far out, and the centre too.", "Densities of states are of both spins, and are converged to about 5%, except beside narrow peaks and in dips. Those at the Fermi level are averaged over about 0.1 eV, so beside a steep edge they take in its tail.", "The rest of the states lies in shells that aren't named, such as most elements' outer s, or in no orbital, as between the atoms. Most metals' empty p shells aren't projected on, so their neighbours' counts and shares take in part of that weight."], "structure": {"cell": {"a": 9.382}, "sites": [["Ni", "4a", 0, 0, 0], ["Ni", "16e", 0.3771, 0.3771, 0.3771], ["S", "16e", 0.1338, 0.1338, 0.1338], ["S", "16e", 0.6151, 0.6151, 0.6151]], "relaxed_in": "r²SCAN", "starting_structure": "a calculated one from the Alexandria database"}, "values": {"filled_shells": {"Ni 3d": {"electrons_per_atom": 8.5, "centre_eV": -3.02, "lower_mark_eV": -5.1, "upper_mark_eV": -1.3}, "S 3p": {"electrons_per_atom": 4.5, "centre_eV": -4.18, "lower_mark_eV": -6.5, "upper_mark_eV": -1.3}}, "states_at_the_fermi_level_per_eV_per_atom": 0.41, "mean_states_per_eV_per_atom_in_ranges_from_the_fermi_level": {"−1.5 to 0 eV": 0.48, "−0.3 to 0 eV": 0.35, "0 to 0.3 eV": 0.51, "0 to 1.5 eV": 0.79}, "shares_at_the_fermi_level_percent": {"S 3p": 56, "Ni 3d": 38, "the rest": 5}, "states_at_the_fermi_level_per_eV_per_atom_of_its_element": {"Ni 3d": 0.41, "S 3p": 0.38}}, "ground_state": {"method": "r²SCAN", "program": "our DFT code", "energy_above_hull_meV_per_atom": 59, "magnetic_order": "none"}, "notes_on_the_results": {"notes": ["Within 1.5 eV of the Fermi level the density of states, per eV and atom and averaged over about 0.1 eV, is highest (1.09) at +0.90 eV. Within 1.5 eV of the Fermi level it is lowest (0.33) at −0.75 eV."]}, "run_times": {"this_property": ["Our DFT code, r²SCAN single point with density of states (13 atoms, 7×7×7 k-mesh, 12×12×12 k-mesh for the density of states): 17 s on 16 vCPUs (AMD EPYC)."]}}